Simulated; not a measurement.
{"formula": "BaTeSe3", "space_group": "P2_1/m", "property": "Bader charges", "method": {"name": "r²SCAN+rVV10, with Bader's analysis of the density", "program": "our DFT code", "known_error": "In our tests on over 100 crystals, our DFT code's and VASP's mean charges of an element differed by 0.01 e in the median, and by about 0.3 e at most, in perchlorates, where our DFT code's match a calculation with all the electrons."}, "notes": ["A Bader charge is not an oxidation state: in a salt it's usually smaller, and in an alloy it also counts how the atoms share the space.", "Our own script averages the atoms' charges, and gives any maximum of the density on a bond between two like atoms of a non-metal or metalloid to those atoms.", "The values leave out spin–orbit coupling.", "The remaining notes are on the crystal's structure and ground state.", "Without spin–orbit coupling, a narrow gap in r²SCAN+rVV10 of a compound of Sb, Te, Hg or Tl can be too wide as well as too narrow."], "caution": "The crystal's structure or ground state is in some doubt; see the notes after the results.", "values": {"mean_charges_e": {"Ba": 1.5, "Te": 0.73, "Se": -0.75}, "mean_basin_volumes_Å3": {"Ba": 27.9, "Te": 26.9, "Se": 34.2}}, "structure": {"cell": {"a": 6.071, "b": 7.195, "c": 7.576, "beta": 107.85}, "sites": [["Ba", "2e", 0.1831, 0.25, 0.2928], ["Te", "2e", 0.4667, 0.25, 0.8763], ["Se", "2e", 0.8636, 0.25, 0.8421], ["Se", "4f", 0.3055, 0.5242, 0.6727]], "relaxed_in": "r²SCAN+rVV10", "starting_structure": "a calculated one from the Alexandria database"}, "ground_state": {"method": "r²SCAN+rVV10", "program": "our DFT code", "energy_above_hull_meV_per_atom": 35, "magnetic_order": "none"}, "notes_on_the_results": {"notes": ["The remaining notes are on the crystal's structure and ground state.", "The crystal lies 35 meV per atom above another structure of this formula, one built by analogy with a form of BaTeS₃, in space group Pnma."]}, "run_times": {"this_property": ["Our DFT code, r²SCAN+rVV10 single point with Bader charges (10 atoms, 120 k-points): 27 s on 4 vCPUs (AMD EPYC)."]}}